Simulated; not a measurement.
{"step": "Al(CH3)3Cl* + RuCl(CO)3* → Ru(CH3)Cl(CO)3* + Al(CH3)2Cl*", "face": "RuAl(110)", "about": "Part of a network of reactions for the thermal atomic layer deposition of RuAl on itself. The slab was cut from the crystal at rev-vdW-DF2's lattice (a = 2.993 Å), and is 6.3 Å thick, with its lowest 50% of atoms held and Al and Ru outermost. In rev-vdW-DF2 its surface energy is 42% above that of the lowest face that was tried, (100), at chemical potentials midway between those of the film's equilibria with its two neighbouring solids. In rev-vdW-DF2's tests of this slab with Cl, CO and an adatom, a finer k-mesh than the energies' moved an energy of adsorption by up to 0.007 eV (0.4%), a wider cell (where the site was the same) by 0.01 eV (0.6%), and more held layers by 0.05 eV (2.7%), where the percentages are of those energies' mean size. The clean slab has no moment in rev-vdW-DF2, but r²SCAN+rVV10 has a magnetic state that is 1 meV an atom lower, which isn't used.", "method": "Plane-wave PAW DFT in our DFT code. rev-vdW-DF2 made the structures and vibrations, from starts that learned potentials proposed, and r²SCAN+rVV10, optB88-vdW and RPBE are single points on those structures. optB88-vdW is close kin to rev-vdW-DF2, so their agreement shows little, and RPBE has no dispersion, so it binds large fragments too weakly. A star marks what is adsorbed. Each fragment is alone in its cell on a clean face, where a film that grows is crowded and rough. Energies are electronic, with no zero-point energy unless they say so. The slab is Al56Ru56, with its lowest 56 atoms held, in a cell of 1.77 nm² by 25 Å, with a dipole correction. Its k-mesh is 2×2 shifted for structures and 3×3 shifted for energies, which are extrapolated from a Gaussian smearing of 0.2 eV. Each energy had a search for lower electronic states. rev-vdW-DF2's also tested for a magnet, and the other methods have spin only where it found one. Wavenumbers are with the slab held still, so by the reduced mass the stretch of a bond to one of its atoms is too low, by up to about half where that atom is much the lighter. Reactants and products are each at their lowest found, and apart, from runs that aren't among those timed here. For a metal complex that any cycle doses, a whole silane, H2, O2, O3 and N2O, that is only among the forms in which it lands from the gas. Atoms count as bonded within 1.22 times the sum of their covalent radii plus 0.1 Å, and hollows of different stacking aren't told apart.", "search": "The learned potential PET-MAD began 18 scans and 40 guesses with the bonds half made, and refined the lowest, which it also tried at 24 other places. Another learned potential climbed from 32 copies of the lowest tops. DFT tried 2 of the lowest paths, and a lower one may exist. Moves between sites and conformers are taken to be faster than the step. One calculator jumped between all these structures, which is the likely cause of any warning on its trajectory's energy.", "known_errors": ["Against 15 barriers of small molecules on Ru, Rh, Ir and NiAl, derived from measurements (three are those of functionals that match molecular beams, one of them RPBE), the mean absolute error was 0.41 eV (46% of the mean size) in rev-vdW-DF2, 0.50 (55%) in r²SCAN+rVV10, 0.35 (39%) in optB88-vdW and 0.16 (18%) in RPBE. On average rev-vdW-DF2 put the 7 from the gas 0.56 eV (77%) too low, the 5 splittings on the surface 0.29 eV (31%) too low and the 3 recombinations 0.28 eV (22%) too high. In rev-vdW-DF2, 29 differences between them of over 0.2 eV (0.87 on average) were 58% off, and 86% had the right sign. So rev-vdW-DF2 missed our pass mark (0.2 eV and 25%, with differences under 50% off and 85% right in sign). RPBE met it. Trends between faces are barely tested. No measured case had a halogen, a precursor or a large ligand, or was on Mo or a silicide.", "In all 26 whole reactions that were checked against tabulated enthalpies (of metal halides, carbonyls and RuO₄), all four methods put the way from the gaseous precursor to the film too far uphill, by a mean 1.6 to 1.9 eV a molecule (47% to 57% of the mean size). Their spread doesn't show this error, and how it's shared among the steps is unknown.", "A random 162 steps were searched again on PET-MAD alone, about three times as hard and from another seed. In rev-vdW-DF2 its top was over 0.1 eV lower (about 14% of a typical barrier) in 24, and that much higher in 11. Only 10 of the lower ones were converged saddles that lead to the products, and those were at most 0.5 eV lower.", "As a test of the program alone, VASP made r²SCAN+rVV10 single points on the same structures for 1099 steps of smaller fragments without spin. Its barriers differed from our DFT code's by a mean 0.004 eV (0.6% of their mean size), and by at most 0.03."], "outcome": "On the lowest proposed path DFT couldn't converge this step's saddle, so the barrier is only an estimate, which may be too high or too low. The top is no stationary point: DFT relaxed it with its reacting coordinates held where PET-MAD's path was highest, and with springs on any other bond within the adsorbate that was about to part. ", "reaction_energy_eV": {"rev-vdW-DF2": -1.09, "r²SCAN+rVV10": -1.19, "optB88-vdW": -1.01, "RPBE": -1.08, "range": "0.18 eV, 16% of their mean size (0.18 eV without RPBE)", "signs": "agree"}, "in_rev-vdW-DF2": {"apart": {"Al(CH3)3Cl*": "H to 1 Ru (×2); Cl to 1 Al and 2 Ru", "RuCl(CO)3*": "Ru to 2 Al and 2 Ru; C to 1 Al and 2 Ru (×3); O to 1 Ru (×2); Cl to 2 Ru", "Al(CH3)2Cl*": "Al to 1 Al and 2 Ru; C to 1 Ru; Cl to 1 Ru", "Ru(CH3)Cl(CO)3*": "Ru to 2 Al and 2 Ru; C to 1 Al and 2 Ru (×3); O to 1 Ru (×2); Cl to 2 Ru"}, "at_the_top": {"bonds_to_the_slab_Å": {"Cl14–Ru(s)": [2.55], "Ru15–Al(s)": [2.62, 2.69], "Ru15–Ru(s)": [2.86, 2.97], "C16–Ru(s)": [1.96, 2.43], "C16–Al(s)": [2.44], "O17–Ru(s)": [2.25], "C18–Ru(s)": [2.08, 2.38], "C18–Al(s)": [2.31], "O19–Ru(s)": [2.21], "Cl22–Ru(s)": [2.48], "Cl22–Al(s)": [2.69]}, "own_bonds_Å": {"Al1–C2": 1.94, "Al1–C6": 1.95, "Al1–Cl14": 2.21, "C10–Ru15": 2.2, "Ru15–C16": 2.19, "C16–O17": 1.24, "Ru15–C18": 1.97, "C18–O19": 1.25, "Ru15–C20": 1.9, "C20–O21": 1.15, "Ru15–Cl22": 2.69}, "bader_charge_e": -2.04, "bader_charges_e": {"Al1": 2.23, "C2": -0.74, "C6": -0.75, "C10": -0.21, "Cl14": -0.76, "Ru15": 0.33, "C16": 0.39, "O17": -1.09, "C18": 0.29, "O19": -1.08, "C20": 0.97, "O21": -1.1, "Cl22": -0.57}, "work_function_eV": {"clean": 4.91, "with_it": 4.82}, "d_band_centre_of_the_bonded_atoms_when_clean_eV": -0.83, "largest_move_of_a_slab_atom_Å": 0.14}}, "notes": ["Whatever has over nine atoms other than H is in a wider cell than the rest. Each energy is taken against its own cell's clean slab."], "run_times": ["a search for a fragment's poses with the learned potential PET-MAD (126 atoms): 830 s on 16 vCPUs (Intel Xeon).", "a search for a step's saddles with the learned potential PET-MAD (134 atoms): 4,537 s on 16 vCPUs (Intel Xeon).", "rev-vdW-DF2 search for a saddle and its ends in our DFT code, with the learned potential PET-MAD choosing the steps (134 atoms): 5,907 s on 16 vCPUs (AMD EPYC).", "rev-vdW-DF2 relaxation of a slab in our DFT code (112 atoms): 59 s on 16 vCPUs (Intel Xeon).", "rev-vdW-DF2 single point on a slab in our DFT code, with a search for lower electronic states, 3 runs (112 to 134 atoms): 43 to 1,091 s each on 16 vCPUs (AMD EPYC, Intel Xeon).", "r²SCAN+rVV10 single point on a slab in our DFT code, with a search for lower electronic states, 2 runs (112 to 134 atoms): 177 to 850 s each on 16 vCPUs (AMD EPYC, Intel Xeon).", "optB88-vdW single point on a slab in our DFT code, with a search for lower electronic states, 2 runs (112 to 134 atoms): 88 to 302 s each on 16 vCPUs (AMD EPYC, Intel Xeon).", "RPBE single point on a slab in our DFT code, with a search for lower electronic states, 2 runs (112 to 134 atoms): 69 to 89 s each on 16 vCPUs (AMD EPYC, Intel Xeon).", "searches for saddles and their ends with a learned potential, and not DFT (134 atoms): 40 s on one shared H100.", "rev-vdW-DF2 force constants of an adsorbate by finite differences in our DFT code, 4 runs (134 atoms): 870 to 1,156 s each on 16 vCPUs (AMD EPYC)."]}